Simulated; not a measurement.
{"title": "Br* + H* → HBr(g), at the two atoms of the upper terrace's last dimer (Si–Br and Si–H) on otherwise H-covered Si(001)-2×1 with rebonded SB steps", "sort": "recombinative desorption", "process": "epitaxy on Si from the vapour, or its doping, pretreatment or contamination", "equation": "Br* + H* → HBr(g)", "surface": "H-covered Si(001)-2×1 with rebonded SB steps: a strip of the top layer, three dimers long, that repeats every eight surface spacings. The steps cross its dimer rows, and the lower terrace's first atoms are bonded to their edges. Each dangling bond bears H, except at the reacting site. The site is the two atoms of the upper terrace's last dimer (Si and Si), of which the first bears Br and the second H. In the equation, * marks a group on the surface.", "series": [{"series": "recombinative desorption, as the reaction changes (crystal: Si; face: (001)-2×1 with rebonded SB steps; cover of the other sites: H; site: the two atoms of the upper terrace's last dimer)", "what_changes": "the reaction", "here": "Br* + H* → HBr(g), at the two atoms of the upper terrace's last dimer (Si–Br and Si–H)"}, {"series": "recombinative desorption, as the site changes (reaction: Br* + H* → HBr(g); crystal: Si; face: (001)-2×1 with rebonded SB steps; cover of the other sites: H)", "what_changes": "the site", "here": "at the two atoms of the upper terrace's last dimer (Si–Br and Si–H)"}, {"series": "recombinative desorption, as the cover of the other sites changes (reaction: Br* + H* → HBr(g); crystal: Si; face: (001)-2×1 with rebonded SB steps; at the two atoms of the upper terrace's last dimer (Si–Br and Si–H))", "what_changes": "the cover of the other sites", "here": "H"}, {"series": "recombinative desorption, as the site's atoms change (reaction: Br* + H* → HBr(g); crystal: Si; face: (001)-2×1 with rebonded SB steps; cover of the other sites: H; site: the two atoms of the upper terrace's last dimer)", "what_changes": "the site's atoms", "here": "at the two atoms of the upper terrace's last dimer (Si–Br and Si–H)"}], "method": {"slab": "The slab has 7 atomic layers, and was built at the bulk's r²SCAN+rVV10 lattice constants. Its lowest two layers are held, as is the underside's ending of H. The top's reconstruction and cover were chosen, and weren't tested against others. For this record DFT relaxed all but the 128 held atoms of the slab's 296 (Si₂₀₄H₉₁Br), in a periodic cell of 15.37 by 30.75 Å at 90° (4.73 nm²) that is 25 Å high.", "dft": "Plane-wave PAW DFT in our DFT code, with a cutoff of 510 eV (around which the plane waves fade out), the single k-point (0.25, 0.25), Gaussian smearing of 0.02 eV and a dipole correction. Each gas is one molecule in a box, at the same cutoff. Structures were converged on r²SCAN+rVV10's own forces, to 0.03 eV/Å unless a doubt says otherwise, by our optimiser, in which a learned potential only chooses the next point. Each energy is then a single point with a search for lower electronic states, magnetic ones included. The values in HSE06-D3(BJ), rev-vdW-DF2 and RPBE are such single points on r²SCAN+rVV10's structures, and not those methods' own minima or saddles. RPBE has no dispersion term, so can put a state that dispersion binds, as it does a large adsorbed molecule, far too high.", "search": "Paths were searched with the potential PET-MAD (PET-MAD-S 1.6, learned from r²SCAN without spin), with D3(BJ) added. From 3 choices of reacting atoms it relaxed 95 poses with the bonds half made, tried to climb from 3 of them to saddles, and drove the bonds from 10 other starts, and found 8 paths, repeats included. 2 of the lowest paths were then tried in DFT. The record gives one that runs downhill from the gas if there is one, and otherwise the lowest, preferring those without side reactions. Each saddle has a negative curvature in DFT, and was followed down on both sides. A lower path, or another reaction altogether, may exist.", "clusters": "A value “on a cluster” is the slab's in HSE06-D3(BJ), plus the named method's less HSE06-D3(BJ)'s on H13BrSi9, which is cut from each structure around the reacting atoms, with H on its 12 cut bonds. A gas is its own cluster. Those runs are our DFT code's, all-electron and scalar-relativistic, with the functionals in x2c-TZVPPall with added diffuse functions, and with no counterpoise correction. CCSD(T) is on restricted Hartree–Fock orbitals, with a frozen core and frozen natural orbitals, in x2c-TZVPPall, and MP2 adds the step to x2c-QZVPPall with diffuse functions, without extrapolating. Whatever the cluster leaves out, such as most of a molecule's binding by dispersion, stays the hybrid's. As a test of the cut, the change from r²SCAN+rVV10 to HSE06-D3(BJ) in the barrier differs by 0.04 eV between cluster and slab, or 1% of that value.", "zero_point_terms": "They are harmonic, from the vibrations of 8 atoms at and around the reacting bonds, with all the others held. Each is for r²SCAN+rVV10's own states, and needn't suit a method whose value is between others."}, "known_errors": ["This sort of step missed our check against measurements. Against 6 measured barriers to the desorption of H₂ from Si, Ge and diamond, and of HCl and HBr from Ge, with zero-point terms added and the lowest of our mechanisms for each, r²SCAN+rVV10 was off by 0.33 eV on average (15% of their mean size), and too high in 4. On the same structures the error was 0.34 eV (15%) in HSE06-D3(BJ), 0.43 eV (19%) in rev-vdW-DF2, 0.49 eV (21%) in RPBE. Of 8 differences over 0.3 eV between those cases, r²SCAN+rVV10 had the right sign in 8, and was off by 0.63 eV (39%) on average. Most of the references rest on desorption peaks with an assumed prefactor, and are uncertain by about 15%. The largest misses, on diamond, are each for one mechanism. ", "In 94 random steps of this kind, a second search with two to four times the tries found a path more than 0.1 eV lower, or one with no barrier, in 6, where barriers averaged 1.0 eV. Six slower ones hadn't ended, and neither search can find a mechanism that wasn't among its routes.", "On our structures, mostly of non-metals, VASP's single points repeated 133 of r²SCAN+rVV10's barriers to 0.008 eV on average (1% of their mean size), and 159 reaction energies to 0.012 eV (1%). A finer k-mesh moved such values by under 0.01 eV on average (under 1%), and by 0.17 eV at most.", "Energies are electronic ones, extrapolated to no smearing, with no zero-point, thermal or entropy terms and no spin–orbit coupling. They hold for this slab and coverage, and the slab's size wasn't varied for this case."], "doubts": ["Some of these results are doubtful; see the notes after them."], "reacting_bonds": {"site_and_mechanism": "the two groups join and leave", "bonds_to_form": ["Br296–H295"], "bonds_to_break": ["Si4–H295"], "pairs_that_the_search_drew_together": ["Si4–Br296"], "bonds_free_to_break_or_stay": ["Si3–Br296"]}, "outcome": "One saddle was found on the path. The path's largest rise is from the surface before the step to the products apart.", "values": [{"quantity": "barrier", "definition": "The energy of the saddle less that of the surface before the step.", "eV": {"r²SCAN+rVV10": 2.71, "CCSD(T) on a cluster": 2.91, "HSE06-D3(BJ)": 2.69, "rev-vdW-DF2": 2.47, "RPBE": 2.49, "ωB97M-V on a cluster": 3.0}, "agreement": "The slab's 3 methods with dispersion span 0.24 eV, or 9% of r²SCAN+rVV10's value.", "zero_point_term_to_add_eV": {"r²SCAN+rVV10": -0.1}}, {"quantity": "reverse barrier", "definition": "The energy of the saddle less that of the path's end.", "eV": {"r²SCAN+rVV10": 0.0, "CCSD(T) on a cluster": 0.07, "HSE06-D3(BJ)": 0.02, "rev-vdW-DF2": 0.0, "RPBE": 0.02, "ωB97M-V on a cluster": 0.04}, "agreement": "The slab's 3 methods with dispersion span 0.02 eV.", "zero_point_term_to_add_eV": {"r²SCAN+rVV10": -0.02}}, {"quantity": "largest rise", "definition": "Each method's own largest rise from one state to a later one, between the reactants and the products, among the states that it calculated. In r²SCAN+rVV10 it's from the surface before the step to the products apart.", "eV": {"r²SCAN+rVV10": 3.0, "CCSD(T) on a cluster": null, "HSE06-D3(BJ)": 3.01, "rev-vdW-DF2": 2.8, "RPBE": 2.55, "ωB97M-V on a cluster": null}, "agreement": "The slab's 3 methods with dispersion span 0.21 eV, or 7% of r²SCAN+rVV10's value.", "zero_point_term_to_add_eV": {"r²SCAN+rVV10": -0.09}}, {"quantity": "reaction energy", "definition": "The energy of the products apart less that of the surface before the step. It's negative where the step releases energy. The surface after is the lowest of 3 relaxed forms.", "eV": {"r²SCAN+rVV10": 3.0, "CCSD(T) on a cluster": null, "HSE06-D3(BJ)": 3.01, "rev-vdW-DF2": 2.8, "RPBE": 2.55, "ωB97M-V on a cluster": null}, "agreement": "The slab's 3 methods with dispersion agree on the sign, and span 0.21 eV, or 7% of r²SCAN+rVV10's value. RPBE, without dispersion, has the same sign as r²SCAN+rVV10.", "zero_point_term_to_add_eV": {"r²SCAN+rVV10": -0.09}}, {"quantity": "reaction energy before anything leaves", "definition": "The energy of the path's end less that of the surface before the step.", "eV": {"r²SCAN+rVV10": 2.71, "CCSD(T) on a cluster": 2.84, "HSE06-D3(BJ)": 2.67, "rev-vdW-DF2": 2.47, "RPBE": 2.46, "ωB97M-V on a cluster": 2.96}, "agreement": "The slab's 3 methods with dispersion agree on the sign, and span 0.24 eV, or 9% of r²SCAN+rVV10's value. RPBE, without dispersion, has the same sign as r²SCAN+rVV10.", "zero_point_term_to_add_eV": {"r²SCAN+rVV10": -0.09}}, {"quantity": "desorption energy of what leaves", "definition": "The energy of the products apart less that of the path's end. It includes the surface's relaxation afterwards, and no barrier to it was searched for.", "eV": {"r²SCAN+rVV10": 0.3, "CCSD(T) on a cluster": null, "HSE06-D3(BJ)": 0.34, "rev-vdW-DF2": 0.33, "RPBE": 0.08, "ωB97M-V on a cluster": null}, "agreement": "The slab's 3 methods with dispersion agree on the sign, and span 0.04 eV, or 13% of r²SCAN+rVV10's value. RPBE, without dispersion, has the same sign as r²SCAN+rVV10.", "zero_point_term_to_add_eV": {"r²SCAN+rVV10": 0.0}}], "rate_constants": {"about": "log₁₀ of rates in s⁻¹ over one saddle at one site, by harmonic transition-state theory. Each takes its method's energies, and r²SCAN+rVV10's quantum vibrations of the atoms that the zero-point terms cover, with those under 50 cm⁻¹ raised to that. The spread is that of the methods with dispersion. It isn't the whole error, since tunnelling, other paths, anharmonic motion and the other atoms' entropy are left out. None is given where a barrier is too low for the theory, or from a molecule that the method binds by under 3kT. They haven't been checked against measurements, and aren't rates of growth or etching.", "tables": [{"of": "From the surface before the step over the saddle. The products lie above this saddle, so the whole step can be far slower.", "rates": [{"celsius": 400, "log10_per_second": {"r²SCAN+rVV10": -6.4, "CCSD(T) on a cluster": -7.9, "HSE06-D3(BJ)": -6.3, "rev-vdW-DF2": -4.7, "RPBE": -4.8, "ωB97M-V on a cluster": -8.6}, "spread_in_decades": 3.9}, {"celsius": 600, "log10_per_second": {"r²SCAN+rVV10": -1.9, "CCSD(T) on a cluster": -3.0, "HSE06-D3(BJ)": -1.8, "rev-vdW-DF2": -0.5, "RPBE": -0.6, "ωB97M-V on a cluster": -3.6}, "spread_in_decades": 3.1}, {"celsius": 800, "log10_per_second": {"r²SCAN+rVV10": 1.0, "CCSD(T) on a cluster": 0.0, "HSE06-D3(BJ)": 1.0, "rev-vdW-DF2": 2.1, "RPBE": 2.0, "ωB97M-V on a cluster": -0.4}, "spread_in_decades": 2.5}, {"celsius": 1000, "log10_per_second": {"r²SCAN+rVV10": 2.9, "CCSD(T) on a cluster": 2.1, "HSE06-D3(BJ)": 3.0, "rev-vdW-DF2": 3.9, "RPBE": 3.8, "ωB97M-V on a cluster": 1.8}, "spread_in_decades": 2.1}]}]}, "notes": ["CCSD(T) on a cluster gave no energy for the surface after the step. A closed shell or a doublet on the cluster can't stand for the slab's spin.", "HSE06-D3(BJ)'s values, and those on a cluster that build on them, are less sure, since the program warned of the saddle and the path's end (dispersion reference change).", "ωB97M-V on a cluster gave no energy for the surface after the step. A closed shell or a doublet on the cluster can't stand for the slab's spin."], "states": {"about": "All of these are r²SCAN+rVV10's, unless a key names another method. An atom's number is its place in the cell, and a bonded neighbour is any atom within about 1.3 times the sum of the covalent radii, which at a saddle can be a mere contact. Energies count from the surface before the step, with any arriving gas far away. An imaginary wavenumber is from DFT's curvature along a direction that the optimiser's model gave, so its size is a lower limit. Stiff vibrations are the harmonic ones above 1300 cm⁻¹, of the atoms around the reacting bonds alone. Bader's charges are left out where their basins were doubtful, and on a slab with covalent bonds between like atoms, where their signs can mislead. Löwdin's are on another scale, and are too positive by the electrons that their orbitals miss, as their mean shows. Atoms' moments are Hirshfeld's. A slab's gap and edges are those of the whole thin slab at its k-points, surface states and underside included, so they aren't the material's own. Those points omit Γ, so they can overstate even the slab's gap, and serve only to compare states. Where a molecule has no bound empty level, its LUMO is a state of its box. The dipole is the whole cell's, and is positive where its positive end is on top.", "in_order": [{"state": "the surface before the step", "is": "a minimum", "energy_eV": 0.0, "lengths_Å": {"Br296–H295": 3.71, "Si4–H295": 1.49, "Si4–Br296": 3.82, "Si3–Br296": 2.26}, "stiff_vibrations_per_cm": [2160], "bonded_neighbours_Å": {"Si3": "Br296 2.26, Si4 2.43, Si27 2.43, Si31 2.46", "Si4": "H295 1.49, Si3 2.43, Si28 2.43, Si32 2.45", "H295": "Si4 1.49", "Br296": "Si3 2.26"}, "loewdin_charges_e": {"Si3": 0.29, "Si4": 0.16, "H295": -0.04, "Br296": -0.2, "mean of all atoms": 0.04}, "gap_eV": {"r²SCAN+rVV10": 1.41, "HSE06-D3(BJ)": 1.85}, "band_edges_from_the_vacuum_eV": {"r²SCAN+rVV10": {"highest_filled": -5.35, "lowest_empty": -3.94}, "HSE06-D3(BJ)": {"highest_filled": -5.59, "lowest_empty": -3.74}}, "dipole_e_Å": 0.3}, {"state": "the path's start", "is": "a minimum", "energy_eV": 0.0, "lengths_Å": {"Br296–H295": 3.7, "Si4–H295": 1.49, "Si4–Br296": 3.82, "Si3–Br296": 2.26}}, {"state": "the saddle", "is": "a saddle", "energy_eV": 2.71, "lengths_Å": {"Br296–H295": 1.58, "Si4–H295": 1.95, "Si4–Br296": 3.46, "Si3–Br296": 3.83}, "angles_deg": {"Si4–H295–Br296": 158, "Si3–Br296–H295": 46}, "imaginary_wavenumber_per_cm": 31, "bonded_neighbours_Å": {"Si3": "Si4 2.33, Si27 2.37, Si31 2.43", "Si4": "Si3 2.33, Si28 2.45, Si32 2.47", "H295": "Br296 1.58", "Br296": "H295 1.58"}, "loewdin_charges_e": {"Si3": 0.26, "Si4": -0.08, "H295": 0.11, "Br296": -0.28, "mean of all atoms": 0.04}, "gap_eV": {"r²SCAN+rVV10": 0.86, "HSE06-D3(BJ)": 1.22}, "dipole_e_Å": -0.06}, {"state": "the path's end", "is": "a minimum", "energy_eV": 2.71, "lengths_Å": {"Br296–H295": 1.53, "Si4–H295": 2.06, "Si4–Br296": 3.55, "Si3–Br296": 4.02}, "stiff_vibrations_per_cm": [1387], "bonded_neighbours_Å": {"Si3": "Si4 2.31, Si27 2.38, Si31 2.43", "Si4": "Si3 2.31, Si28 2.45, Si32 2.46", "H295": "Br296 1.53", "Br296": "H295 1.53"}, "loewdin_charges_e": {"Si3": 0.23, "Si4": -0.1, "H295": 0.13, "Br296": -0.25, "mean of all atoms": 0.04}, "gap_eV": {"r²SCAN+rVV10": 0.88, "HSE06-D3(BJ)": 1.23}, "dipole_e_Å": -0.01}, {"state": "the surface after the step", "is": "a minimum", "bonded_neighbours_Å": {"Si3": "Si4 2.26, Si27 2.41, Si31 2.41", "Si4": "Si3 2.26, Si28 2.42, Si32 2.42"}, "loewdin_charges_e": {"Si3": 0.05, "Si4": -0.01, "mean of all atoms": 0.04}, "moments_muB": {"cell": 0.0, "Si4": -0.3, "Si3": 0.29}, "gap_eV": {"r²SCAN+rVV10": 0.91, "HSE06-D3(BJ)": 1.22}, "band_edges_from_the_vacuum_eV": {"r²SCAN+rVV10": {"highest_filled": -4.82, "lowest_empty": -3.9}, "HSE06-D3(BJ)": {"highest_filled": -4.93, "lowest_empty": -3.71}}, "dipole_e_Å": 0.43}, {"state": "the leaving gas", "is": "a molecule of HBr", "lengths_Å": {"Br296–H295": 1.42}, "stiff_vibrations_per_cm": [2637], "bonded_neighbours_Å": {"H295": "Br296 1.42", "Br296": "H295 1.42"}, "loewdin_charges_e": {"H295": 0.22, "Br296": -0.14, "mean of all atoms": 0.04}, "homo_lumo_gap_eV": {"r²SCAN+rVV10": 6.8, "HSE06-D3(BJ)": 7.32}}]}, "structures": {"about": "Positions in Å of the reacting groups and the atoms that hold them, with the vacuum along +z. The slab is periodic in its plane, so two bonded atoms may be printed a cell apart. The minima and saddles are r²SCAN+rVV10's.", "the path's start": "Si3 8.40 15.07 14.87; Si4 10.82 15.06 14.90; Si27 7.74 13.12 13.56; Si28 11.47 13.13 13.57; Si31 7.80 17.19 13.79; Si32 11.42 17.18 13.80; H295 11.27 15.07 16.33; Br296 7.63 15.11 16.99", "the saddle": "Si3 8.65 15.04 14.43; Si4 10.90 15.05 15.01; Si27 7.71 13.04 13.57; Si28 11.50 13.13 13.60; Si31 7.80 17.23 13.78; Si32 11.42 17.16 13.83; H295 10.36 15.76 16.74; Br296 9.58 16.68 17.76", "the path's end": "Si3 8.64 15.06 14.43; Si4 10.88 15.07 14.99; Si27 7.71 13.04 13.57; Si28 11.48 13.13 13.60; Si31 7.80 17.24 13.80; Si32 11.42 17.17 13.83; H295 10.36 15.84 16.83; Br296 9.76 16.74 17.91"}, "notes_on_the_results": {"doubts": ["In at least one state a bare dimer is flat, with opposed spins, where the clean face's are buckled. "]}, "run_times": ["relaxations with the learned potential PET-MAD and D3(BJ) (296 atoms): 59 s on 8 vCPUs (Intel Xeon).", "search for the step's paths with the learned potential PET-MAD and D3(BJ) (296 atoms): 5,149 s on 16 vCPUs (Intel Xeon).", "r²SCAN+rVV10 relaxation in our DFT code, with the learned potential PET-MAD choosing the steps, 5 runs (294 to 296 atoms): 133 to 2,622 s each on 16 vCPUs (AMD EPYC, Intel Xeon).", "a run of our DFT code that needed more memory, 13 runs (294 to 296 atoms): 124 to 25,961 s each on 16 vCPUs (AMD EPYC, Intel Xeon).", "r²SCAN+rVV10 single point in our DFT code, with a search for lower electronic states, 9 runs (294 to 296 atoms): 330 to 2,093 s each on 32 vCPUs (AMD EPYC, AMD EPYC 9755, Intel Xeon).", "r²SCAN+rVV10 search for saddles and their ends in our DFT code, with the learned potential PET-MAD choosing the steps, 2 runs (296 atoms): 4,243 to 54,045 s each on 32 vCPUs (Intel Xeon).", "r²SCAN+rVV10 relaxation of a molecule in our DFT code, with the learned potential PET-MAD choosing the steps (2 atoms): 30 s on 8 vCPUs (Intel Xeon).", "r²SCAN+rVV10 single point of a molecule in our DFT code, with a search for lower electronic states (2 atoms): 31 s on 8 vCPUs (Intel Xeon).", "rev-vdW-DF2 single point of a molecule in our DFT code, with a search for lower electronic states (2 atoms): 9 s on 8 vCPUs (AMD EPYC).", "RPBE single point of a molecule in our DFT code, with a search for lower electronic states (2 atoms): 5 s on 8 vCPUs (AMD EPYC).", "HSE06-D3(BJ) single point of a molecule in our DFT code, with a search for lower electronic states (2 atoms): 10 s on 8 vCPUs (AMD EPYC).", "rev-vdW-DF2 single point in our DFT code, with a search for lower electronic states (296 atoms): 177 s on 32 vCPUs (Intel Xeon).", "RPBE single point in our DFT code, with a search for lower electronic states (296 atoms): 406 s on 16 vCPUs (Intel Xeon).", "HSE06-D3(BJ) single point in our DFT code, with a search for lower electronic states (296 atoms): 55 s on one H100.", "rev-vdW-DF2 single points on 3 structures in our DFT code, with a search for lower electronic states (296 atoms): 457 s on 32 vCPUs (AMD EPYC).", "RPBE single points on 3 structures in our DFT code, with a search for lower electronic states (296 atoms): 721 s on 16 vCPUs (AMD EPYC).", "HSE06-D3(BJ) single points on 3 structures in our DFT code, with a search for lower electronic states (296 atoms): 185 s on one H100.", "r²SCAN+rVV10 force constants by finite differences in our DFT code, 4 runs (294 to 296 atoms): 1,420 to 6,708 s each on 16 vCPUs (AMD EPYC).", "r²SCAN+rVV10 force constants by finite differences in our DFT code (2 atoms): 19 s on 8 vCPUs (AMD EPYC).", "single points of a molecule or a capped cluster in HSE06-D3(BJ), ωB97M-V, r²SCAN+rVV10, in a triple-zeta basis, in our DFT code, 4 runs (2 to 23 atoms): 4 to 49 s each on 8 vCPUs (AMD EPYC, Intel Xeon).", "CCSD(T) of a molecule or a capped cluster in a triple-zeta basis, with MP2 in a quadruple-zeta one, in our DFT code, 3 runs (23 atoms): 200 to 270 s each on 32 vCPUs (AMD EPYC, AMD EPYC 9755).", "CCSD(T) of a molecule or a capped cluster in a triple-zeta basis, with MP2 in a quadruple-zeta one, in our DFT code (2 atoms): 4 s on 8 vCPUs (AMD EPYC)."]}